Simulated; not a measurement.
{"formula": "VCu4Zn5", "space_group": "P4/mmm", "property": "magnetic moments under pressure", "method": {"name": "r²SCAN, from cells of slightly less and more volume with the shape and atoms relaxed, at 0 K", "program": "dft", "known_error": "In our tests of r²SCAN on three strongly magnetic metals, the net moment's fall with pressure was within 12% of the measured one in two of them, but three times too small in YFe₂, and in 29 crystals whose d ln m/d ln V was 1 or more, another meta-GGA found no magnetic order in half, and typically differed by a factor of two in the rest."}, "caution": "The crystal's structure or ground state is in some doubt; see the notes after the results.", "structure": {"cell": {"a": 2.681, "c": 17.712}, "sites": [["V", "1a", 0, 0, 0], ["Cu", "2g", 0, 0, 0.2083], ["Cu", "2g", 0, 0, 0.4023], ["Zn", "1d", 0.5, 0.5, 0.5], ["Zn", "2h", 0.5, 0.5, 0.1106], ["Zn", "2h", 0.5, 0.5, 0.3051]], "relaxed_in": "r²SCAN", "starting_structure": "a calculated one from the Alexandria database"}, "values": {"log_moment_slope_with_log_volume": 1.85, "hydrostatic_bulk_modulus_GPa": 130}, "ground_state": {"method": "r²SCAN", "program": "dft", "energy_above_hull_meV_per_atom": 5, "magnetic_order": "antiferromagnetic"}, "notes_on_the_results": {"notes": ["With 2% less and more volume (steps of 0.02 in ln V), and the shape and atoms relaxed, in the same magnetic order, the pressure changes by +2.73 and −2.47 GPa, which is a bulk modulus of 130 GPa. Each 1% of volume changes a by 0.37% and c by 0.25%.", "The integral of the spin density's size, which is 0.21 μB per atom, changes by −3.73% when squeezed and by +3.65% when stretched, so d ln m/d ln V is 1.85.", "The remaining notes are on the crystal's structure and ground state.", "Only some starts reach its moments, and DFT often gives such a metal moments that the real one lacks, so this one's may not be real."]}, "run_times": {"this_property": ["r²SCAN relaxation in a fixed cell, 7 runs (20 atoms, 324 k-points, spin-polarised): from 21 s (1 step) to 36 s (3 steps) on 16 vCPUs, summing to 3.1 min."]}}